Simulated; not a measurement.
{"formula": "Mn(OH)Cl", "space_group": "Pnma", "property": "magnetic ordering temperature, exchange couplings and magnons", "method": {"name": "r²SCAN+U+rVV10 (U = 1.7 eV on Mn) fit to collinear orders' energies, with a classical Monte Carlo", "program": "The DFT code and UppASD 6.0.2", "known_error": "On oxides and fluorides with a U it was mostly too low, and came within a quarter of the measured ordering temperature for 7 of 9 in our first test but only 1 of 11 in a second, where it gave 0.1 to 2 times the measured one, and it was far too high for a ferromagnetic iodide."}, "notes": ["These values belong to the calculated collinear order, which may well not be the real one, and another order would have others.", "The couplings are from the energies of collinear orders, with the relaxed crystal held. 20 runs were made, in cells of up to 32 atoms. The k-meshes have 24 to 48 points.", "The model leaves out anisotropy, which can hold a collinear order against a small gain.", "The Curie–Weiss temperature is much rougher than an ordering temperature, and can have the wrong sign where couplings compete.", "A coupling's neighbours are the number of such pairs that an atom of its first site has, on average.", "With the same couplings, quantum spins S would have mean-field and Curie–Weiss temperatures (S + 1)/S times as large as these classical ones.", "With a U the couplings and magnons may still be too strong. Classical spins order too low, which can hide that in the temperature.", "The remaining notes are on the crystal's structure and ground state.", "In our tests on oxides of divalent Mn or Ni, the gap in r²SCAN with a U was mostly too narrow, by up to 1.8 eV.", "r²SCAN+U+rVV10 can choose the wrong magnetic order, or give one to a crystal that really has none."], "caution": "Some of these results are doubtful; see the notes after them.", "values": {"neel_temperature_K": null, "mean_field_temperature_K": null, "curie_weiss_temperature_K": -12, "model_keeps_the_order": false, "magnon_bandwidth_meV": null, "mean_spins_with_what_they_induce_μB": {"Mn": 5.0}, "chief_couplings": [{"pair": "Mn–Mn", "distance_Å": 3.23, "neighbours": 2, "spins": "half opposed", "J_meV": 0.65}, {"pair": "Mn–Mn", "distance_Å": 3.51, "neighbours": 2, "spins": "opposed", "J_meV": -2.03}, {"pair": "Mn–Mn", "distance_Å": 3.76, "neighbours": 2, "spins": "half opposed", "J_meV": 0.55}, {"pair": "Mn–Mn", "distance_Å": 5.62, "neighbours": 4, "spins": "half opposed", "J_meV": -0.16}, {"pair": "Mn–Mn", "distance_Å": 5.86, "neighbours": 2, "spins": "opposed", "J_meV": -0.07}, {"pair": "Mn–Mn", "distance_Å": 6.0, "neighbours": 2, "spins": "parallel", "J_meV": 0.03}, {"pair": "Mn–Mn", "distance_Å": 6.38, "neighbours": 2, "spins": "parallel", "J_meV": 0.01}, {"pair": "Mn–Mn", "distance_Å": 6.83, "neighbours": 4, "spins": "parallel", "J_meV": -0.02}, {"pair": "Mn–Mn", "distance_Å": 6.96, "neighbours": 4, "spins": "opposed", "J_meV": -0.13}, {"pair": "Mn–Mn", "distance_Å": 7.28, "neighbours": 4, "spins": "opposed", "J_meV": -0.02}]}, "structure": {"cell": {"a": 6.005, "b": 3.514, "c": 10.655}, "sites": [["Mn", "4c", 0.2246, 0.25, 0.0139], ["O", "4c", 0.4173, 0.25, 0.5929], ["H", "4c", 0.4296, 0.25, 0.6834], ["Cl", "4c", 0.0863, 0.25, 0.3616]], "relaxed_in": "r²SCAN+U+rVV10 (U = 1.7 eV on Mn)", "starting_structure": "a calculated one from the Open Quantum Materials Database"}, "ground_state": {"method": "r²SCAN+U+rVV10", "program": "dft", "energy_above_hull_meV_per_atom": 0, "magnetic_order": "antiferromagnetic"}, "notes_on_the_results": {"notes": ["They are fitted to E = −Σ J e·e over pairs of unit vectors, so a positive J favours parallel spins. There are 10 couplings, out to 7.3 Å, which take in those of longer bonds. The fit has no separate term for 3 bonds within that reach. The fit misses the energies by 0.00 meV per spin, where those energies span 6.1 meV per spin.", "All of one atom's couplings add up to: Mn +4.82 meV. In such a sum each counts as positive where it favours this order. In the model, parallel spins lie 3.9 meV per spin above this order, with the structure held.", "Cooled in UppASD, the model ends in a spiral or canted state, 0.03 meV per spin below this order. That gain is 1.1% of the cooled state's energy. In that state the Mn–Mn pairs at 3.23 Å that are opposed in this order have a mean cosine of +0.23, and the Mn–Mn pairs at 3.76 Å that are opposed in this order have a mean cosine of +0.23.", "In a classical Monte Carlo (UppASD) the cooled state orders at 6.7 K, against 19 K in mean field. Since that state isn't the collinear order that was calculated, neither of its temperatures is given as a value. In one direction its order has next to no stiffness, since its layers or chains are hardly coupled or since couplings cancel, and a lone layer or chain of such spins never quite orders. So the Monte Carlo's figure is only an estimate: the temperature at which the order spreads across the finite sample that was simulated, or across one of its layers. Whether and where the real crystal orders would depend on its anisotropy and on quantum fluctuations, which are left out."]}, "run_times": {"this_property": ["r²SCAN+U+rVV10 single point, 16 runs (32 atoms, 24 k-points, spin-polarised): 8 to 21 s each on 16 vCPUs (AMD EPYC), summing to 3.0 min.", "r²SCAN+U+rVV10 single point, 4 runs (16 atoms, 48 k-points, spin-polarised): 16 to 22 s each on 4 vCPUs (AMD EPYC), summing to 75 s.", "UppASD, classical Heisenberg Monte Carlo temperature scan with the model's ground state (8 spins and 112 couplings per cell, supercells of some thousands of spins): 4.5 min on 16 vCPUs (Intel Xeon).", "Together these used 2.1 vCPU-hours."]}}